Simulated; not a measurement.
{"formula": "Ta3Rh4In", "space_group": "Pmma", "property": "plasma frequency and Fermi velocity", "method": {"name": "r²SCAN", "program": "The DFT code and BoltzTraP2 26.3.1", "known_error": "In our tests on 28 metals, its plasma frequencies missed the measured ones by 13% in the median and were mostly too high, most of all in the magnets Fe and FeSn, at 1.7 and 2.6 times the measured."}, "notes": ["BoltzTraP2 interpolated the bands from 940 irreducible k-points. The sums over the Fermi surface are at 300 K, without spin–orbit coupling. The plasma frequency is Drude's, unscreened. All electrons are taken to have one mean free path λ, which isn't calculated. Correlations that make electrons heavier are left out."], "structure": {"cell": {"a": 9.159, "b": 5.793, "c": 4.78}, "sites": [["Ta", "2a", 0, 0, 0], ["Ta", "2e", 0.25, 0, 0.392], ["Ta", "2f", 0.25, 0.5, 0.4024], ["Rh", "4h", 0, 0.2456, 0.5], ["Rh", "4k", 0.25, 0.2466, 0.8802], ["In", "2b", 0, 0.5, 0]], "relaxed_in": "r²SCAN", "starting_structure": "a calculated one from the Alexandria database"}, "values": {"plasma_frequency_eV": 2.87, "rms_fermi_velocity_1e5_m_per_s": 2.83, "resistivity_times_mean_free_path_1e-16_ohm_m2": 18.3, "lowest_plasma_frequency_eV": 2.39, "highest_plasma_frequency_eV": 3.15, "resistivity_times_mean_free_path_along_best_axis_1e-16_ohm_m2": 15.6, "resistivity_times_mean_free_path_along_worst_axis_1e-16_ohm_m2": 26.2}, "ground_state": {"method": "r²SCAN", "program": "dft", "energy_above_hull_meV_per_atom": 69, "magnetic_order": "none"}, "notes_on_the_results": {"notes": ["The plasma frequency is 3.15 eV along b, 3.02 along a and 2.39 along c, with a root mean square of 2.87. On their own k-mesh, these sums have 0.62 states per eV and atom at the Fermi level.", "The resistivity times λ is 15.6 × 10⁻¹⁶ Ω m² along b, 16.2 along a and 26.2 along c, with a harmonic mean of 18.3."]}, "run_times": {"this_property": ["r²SCAN single point with band energies, 8 runs (16 atoms, 180 k-points): from 15 s (bands at 470 k-points) to 40 s (bands at 150 k-points) on 16 vCPUs, summing to 3.5 min.", "BoltzTraP2, band interpolation and Boltzmann transport, 4 runs (16 atoms): from 2 s (10 bands, 66 irreducible k-points) to 6 s (11 bands, 940 irreducible k-points) on 4 vCPUs (AMD EPYC), summing to 13 s.", "Together these used 57 vCPU-minutes."]}}